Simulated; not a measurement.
{"formula": "Ba6AgP2", "space_group": "P-31m", "property": "Bader charges", "method": {"name": "r²SCAN+rVV10, with Bader's analysis of the density", "program": "our DFT code", "known_error": "In our tests on over 100 crystals, our DFT code's and VASP's mean charges of an element differed by 0.01 e in the median, and by about 0.3 e at most, in perchlorates, where our DFT code's match a calculation with all the electrons."}, "notes": ["A Bader charge is not an oxidation state: in a salt it's usually smaller, and in an alloy it also counts how the atoms share the space.", "Our own script averages the atoms' charges, and gives any maximum of the density on a bond between two like atoms of a non-metal or metalloid to those atoms.", "Electrons between the atoms, as in an electride, count as an atom's unless the density has a maximum there.", "The remaining notes are on the crystal's structure and ground state.", "r²SCAN+rVV10 can give a metal moments that are too large, or that the real one lacks, and can choose the wrong order."], "caution": "The crystal's structure or ground state is in some doubt; see the notes after the results.", "structure": {"cell": {"a": 7.964, "c": 7.813}, "sites": [["Ba", "6k", 0.3486, 0, 0.2662], ["Ag", "1a", 0, 0, 0], ["P", "2d", "1/3", "2/3", 0.5]], "relaxed_in": "r²SCAN+rVV10", "starting_structure": "a calculated one from the Alexandria database"}, "values": {"mean_charges_e": {"Ba": 1.03, "Ag": -1.84, "P": -1.95}, "mean_basin_volumes_Å3": {"Ba": 42.8, "Ag": 67.3, "P": 45.0}, "electrons_outside_the_atoms_per_formula_unit": 0.43}, "ground_state": {"method": "r²SCAN+rVV10", "program": "our DFT code", "energy_above_hull_meV_per_atom": 64, "magnetic_order": "ferromagnetic", "kind_of_order_is_decided_in_this_method": false}, "notes_on_the_results": {"notes": ["The density has maxima away from the nuclei, whose 0.43 electrons per formula unit belong to no atom.", "The basins leave out 4% of the cell, where the density is under 0.001 electrons per bohr³ or belongs to no atom.", "The remaining notes are on the crystal's structure and ground state.", "The magnetic order is undecided, since no order with opposed spins was tried."]}, "run_times": {"this_property": ["Our DFT code, r²SCAN+rVV10 single point with Bader charges, 2 runs (9 atoms, 7×7×7 k-mesh, spin-polarised): 64 s to 2.0 min each on 16 vCPUs (AMD EPYC)."]}}